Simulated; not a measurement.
{"series": "Core levels after adsorption of Hf(OMe)4 on the metals, nitrides and oxides that meet in selective deposition", "what_changes": "the surface", "about": "These values are gathered from the members' own records, and the series may have further members that aren't given here. A pair of members is compared in the methods that have both. The methods disagree on it if two put it in opposite orders, each by more than any stated margin, and it's otherwise too close to tell if one is within that margin. Signs are counted likewise. A percentage is null where the mean size is within the margin. Agreement between methods doesn't show that they're right.", "quantities": [{"quantity": "Hf 4f7/2 binding energy from the Fermi level, in eV", "methods_and_checks": ["Plane-wave PAW DFT in VASP 6.6.1, as the difference of total energies with and without a core hole, corrected on a surface for the hole's periodic images. Each functional takes the same structure, which r²SCAN+rVV10 in our DFT code relaxed, mostly from a learned potential's proposal. Each element's binding energies are tied to one measured line, so the functionals' agreement on their size shows little, and it's their changes between members that test them. The runs have a frozen core, and on our test molecules r²SCAN's 2p shifts of Al, Si, P and S were on average 6 to 7% larger than all-electron PySCF's, by up to 0.6 eV, and some metals' were off by as large a share or more. A small shift whose initial- and final-state parts nearly cancel can be off by a larger one. A member with unlike atoms of an element gives the sort that its note names. Unless the quantity names an element, that atom can be of another element from one member to the next, as the one that binds comes first. Outside metals each face has its own zero, its vacuum level, so a change of binding energy between faces includes that of their potentials, and spectra wouldn't show it as it stands. Members can differ in their site and coverage, and their own records have the known errors."], "members": [{"member": "bare Cu(111)", "note": "4f7/2 of Hf in Hf(OMe)4, bonded to 4 O, and to 2 Cu of the surface; its sort is unchecked against measurements", "r²SCAN": 15.84, "RPBE": 15.71, "PBEsol": 15.55}, {"member": "bare Ru(0001)", "note": "4f7/2 of Hf in Hf(OMe)4, bonded to 4 O, and to Ru of the surface; its sort is unchecked against measurements", "r²SCAN": 15.22, "RPBE": 15.12, "PBEsol": 15.0}, {"member": "Ru(0001), with a quarter layer of O in hcp hollows (2×2)", "note": "4f7/2 of Hf in Hf(OMe)4, bonded to 4 O, and to O and Ru of the surface; its sort is unchecked against measurements", "r²SCAN": 15.5, "RPBE": 15.38, "PBEsol": 15.22}, {"member": "bare Mo(110)", "note": "4f7/2 of Hf in Hf(OMe)4, bonded to 4 O, and to Mo of the surface; its sort is unchecked against measurements", "r²SCAN": 15.16, "RPBE": 15.07, "PBEsol": 14.96}, {"member": "Mo(110), with half a layer of O in threefold hollows (2×1)", "note": "4f7/2 of Hf in Hf(OMe)4, bonded to 4 O, and to 2 O of the surface; its sort is unchecked against measurements", "r²SCAN": 16.26, "RPBE": 16.09, "PBEsol": 15.91}, {"member": "bare W(110)", "note": "4f7/2 of Hf in Hf(OMe)4, bonded to 4 O, and to W of the surface; its sort is unchecked against measurements", "r²SCAN": 15.03, "RPBE": 14.96, "PBEsol": 14.87}, {"member": "bare TiN(100)", "note": "4f7/2 of Hf in Hf(OMe)4, bonded to 4 O, and to N of the surface; its sort is unchecked against measurements", "r²SCAN": 15.98, "RPBE": 15.78, "PBEsol": 15.67}, {"member": "TiN(111), with a full layer of O in the places of the next N, and H on one O in three", "note": "4f7/2 of Hf in Hf(OMe)4, bonded to 4 O, and to O of the surface; its own record has a doubt; its sort is unchecked against measurements. With a hole in every cell the work function is under 2 eV, so the species probably draws too many electrons.", "r²SCAN": 17.0, "RPBE": 16.78, "PBEsol": 16.62}], "agreement": {"margin": 0.1, "all methods": {"on_each_member's_sign": {"agree": 8, "disagree": 0}, "on_each_pair's_order": {"agree": 25, "disagree": 0, "too_close_to_tell": 3}}, "RPBE against r²SCAN": {"on_each_member's_sign": {"agree": 8, "disagree": 0}, "on_each_pair's_order": {"agree": 26, "disagree": 0, "too_close_to_tell": 2}, "mean_difference": -0.137, "mean_absolute_difference_as_percent_of_the_mean_size": 0.9, "mean_absolute_difference_in_changes_between_members_as_percent_of_their_mean_size": 8.3}, "PBEsol against r²SCAN": {"on_each_member's_sign": {"agree": 8, "disagree": 0}, "on_each_pair's_order": {"agree": 26, "disagree": 0, "too_close_to_tell": 2}, "mean_difference": -0.274, "mean_absolute_difference_as_percent_of_the_mean_size": 1.7, "mean_absolute_difference_in_changes_between_members_as_percent_of_their_mean_size": 11.7}}}, {"quantity": "shift from free Hf(OMe)4's Hf bonded to 4 O, in eV", "methods_and_checks": ["Plane-wave PAW DFT in VASP 6.6.1, as the difference of total energies with and without a core hole, corrected on a surface for the hole's periodic images. Each functional takes the same structure, which r²SCAN+rVV10 in our DFT code relaxed, mostly from a learned potential's proposal. Each element's binding energies are tied to one measured line, so the functionals' agreement on their size shows little, and it's their changes between members that test them. The runs have a frozen core, and on our test molecules r²SCAN's 2p shifts of Al, Si, P and S were on average 6 to 7% larger than all-electron PySCF's, by up to 0.6 eV, and some metals' were off by as large a share or more. A small shift whose initial- and final-state parts nearly cancel can be off by a larger one. A member with unlike atoms of an element gives the sort that its note names. Unless the quantity names an element, that atom can be of another element from one member to the next, as the one that binds comes first. Outside metals each face has its own zero, its vacuum level, so a change of binding energy between faces includes that of their potentials, and spectra wouldn't show it as it stands. Members can differ in their site and coverage, and their own records have the known errors."], "members": [{"member": "bare Cu(111)", "note": "4f7/2 of Hf in Hf(OMe)4, bonded to 4 O, and to 2 Cu of the surface; counted from free Hf(OMe)4's Hf bonded to 4 O; its sort is unchecked against measurements", "r²SCAN": -0.84, "RPBE": -0.93, "PBEsol": -0.73}, {"member": "bare Ru(0001)", "note": "4f7/2 of Hf in Hf(OMe)4, bonded to 4 O, and to Ru of the surface; counted from free Hf(OMe)4's Hf bonded to 4 O; its sort is unchecked against measurements", "r²SCAN": -1.26, "RPBE": -1.26, "PBEsol": -1.03}, {"member": "Ru(0001), with a quarter layer of O in hcp hollows (2×2)", "note": "4f7/2 of Hf in Hf(OMe)4, bonded to 4 O, and to O and Ru of the surface; counted from free Hf(OMe)4's Hf bonded to 4 O; its sort is unchecked against measurements", "r²SCAN": -0.82, "RPBE": -0.85, "PBEsol": -0.68}, {"member": "bare Mo(110)", "note": "4f7/2 of Hf in Hf(OMe)4, bonded to 4 O, and to Mo of the surface; counted from free Hf(OMe)4's Hf bonded to 4 O; its sort is unchecked against measurements", "r²SCAN": -1.73, "RPBE": -1.73, "PBEsol": -1.5}, {"member": "Mo(110), with half a layer of O in threefold hollows (2×1)", "note": "4f7/2 of Hf in Hf(OMe)4, bonded to 4 O, and to 2 O of the surface; counted from free Hf(OMe)4's Hf bonded to 4 O; its sort is unchecked against measurements", "r²SCAN": -0.17, "RPBE": -0.26, "PBEsol": -0.13}, {"member": "bare W(110)", "note": "4f7/2 of Hf in Hf(OMe)4, bonded to 4 O, and to W of the surface; counted from free Hf(OMe)4's Hf bonded to 4 O; its sort is unchecked against measurements", "r²SCAN": -1.58, "RPBE": -1.6, "PBEsol": -1.41}, {"member": "bare TiN(100)", "note": "4f7/2 of Hf in Hf(OMe)4, bonded to 4 O, and to N of the surface; counted from free Hf(OMe)4's Hf bonded to 4 O; its sort is unchecked against measurements", "r²SCAN": -2.84, "RPBE": -2.84, "PBEsol": -2.63}, {"member": "TiN(111), with a full layer of O in the places of the next N, and H on one O in three", "note": "4f7/2 of Hf in Hf(OMe)4, bonded to 4 O, and to O of the surface; counted from free Hf(OMe)4's Hf bonded to 4 O; its own record has a doubt; its sort is unchecked against measurements. With a hole in every cell the work function is under 2 eV, so the species probably draws too many electrons.", "r²SCAN": -1.04, "RPBE": -1.12, "PBEsol": -1.03}, {"member": "β-Si₃N₄(0001) with 6.0 NH₂ and 6.0 NH per nm²", "note": "4f7/2 of Hf in Hf(OMe)4, bonded to 4 O, and to N of the surface; counted from free Hf(OMe)4's Hf bonded to 4 O; its sort is unchecked against measurements", "r²SCAN": -1.34, "HSE06": -1.37, "PBEsol": -1.35}, {"member": "hydroxylated α-Al₂O₃(0001), with 15.3 bridging OH per nm²", "note": "4f7/2 of Hf in Hf(OMe)4, bonded to 4 O, and to 3 O of the surface; counted from free Hf(OMe)4's Hf bonded to 4 O; its sort is unchecked against measurements", "r²SCAN": -1.39, "HSE06": -1.41, "PBEsol": -1.41}, {"member": "hydroxylated monoclinic HfO₂(-111), with 2.3 terminal OH and 2.3 bridging OH per nm²", "note": "4f7/2 of Hf in Hf(OMe)4, bonded to 4 O, and to 2 O of the surface; counted from free Hf(OMe)4's Hf bonded to 4 O; its sort is unchecked against measurements", "r²SCAN": -0.1, "HSE06": -0.1, "PBEsol": -0.15}, {"member": "amorphous SiO₂ with 4.1 OH per nm²", "note": "4f7/2 of Hf in Hf(OMe)4, bonded to 4 O, and to O of the surface; counted from free Hf(OMe)4's Hf bonded to 4 O; its own record has a doubt; its sort is unchecked against measurements", "r²SCAN": 0.46, "HSE06": 0.48, "PBEsol": 0.41}, {"member": "α-cristobalite SiO₂(101) with 4.9 single silanols per nm²", "note": "4f7/2 of Hf in Hf(OMe)4, bonded to 4 O, and to 2 O of the surface; counted from free Hf(OMe)4's Hf bonded to 4 O; its sort is unchecked against measurements", "r²SCAN": 0.17, "HSE06": 0.18, "PBEsol": 0.14}, {"member": "amorphous SiO₂ with 4.1 Si–CH₃ per nm²", "note": "4f7/2 of Hf in Hf(OMe)4, bonded to 4 O, and to O of the surface; counted from free Hf(OMe)4's Hf bonded to 4 O; its sort is unchecked against measurements", "r²SCAN": -0.06, "HSE06": -0.05, "PBEsol": -0.13}, {"member": "α-cristobalite SiO₂(101) with 2.4 OSiMe₃ and 2.4 OH per nm²", "note": "4f7/2 of Hf in Hf(OMe)4 (which has no bond to the surface), bonded to 4 O; counted from free Hf(OMe)4's Hf bonded to 4 O; its sort is unchecked against measurements", "r²SCAN": -0.37, "HSE06": -0.36, "PBEsol": -0.4}], "agreement": {"margin": 0.1, "all methods": {"on_each_member's_sign": {"agree": 13, "disagree": 0, "too_close_to_tell": 2}, "on_each_pair's_order": {"agree": 94, "disagree": 0, "too_close_to_tell": 11}}, "PBEsol against r²SCAN": {"on_each_member's_sign": {"agree": 13, "disagree": 0, "too_close_to_tell": 2}, "on_each_pair's_order": {"agree": 94, "disagree": 0, "too_close_to_tell": 11}, "mean_difference": 0.0587, "mean_absolute_difference_as_percent_of_the_mean_size": 9.9, "mean_absolute_difference_in_changes_between_members_as_percent_of_their_mean_size": 12.7}, "RPBE against r²SCAN": {"on_each_member's_sign": {"agree": 8, "disagree": 0}, "on_each_pair's_order": {"agree": 27, "disagree": 0, "too_close_to_tell": 1}, "mean_difference": -0.0388, "mean_absolute_difference_as_percent_of_the_mean_size": 3.0, "mean_absolute_difference_in_changes_between_members_as_percent_of_their_mean_size": 5.2}, "HSE06 against r²SCAN": {"on_each_member's_sign": {"agree": 5, "disagree": 0, "too_close_to_tell": 2}, "on_each_pair's_order": {"agree": 19, "disagree": 0, "too_close_to_tell": 2}, "mean_difference": 0.0, "mean_absolute_difference_as_percent_of_the_mean_size": 2.6, "mean_absolute_difference_in_changes_between_members_as_percent_of_their_mean_size": 2.5}}}, {"quantity": "O 1s binding energy from the Fermi level, in eV", "methods_and_checks": ["Plane-wave PAW DFT in VASP 6.6.1, as the difference of total energies with and without a core hole, corrected on a surface for the hole's periodic images. Each functional takes the same structure, which r²SCAN+rVV10 in our DFT code relaxed, mostly from a learned potential's proposal. Each element's binding energies are tied to one measured line, so the functionals' agreement on their size shows little, and it's their changes between members that test them. The runs have a frozen core, and on our test molecules r²SCAN's 2p shifts of Al, Si, P and S were on average 6 to 7% larger than all-electron PySCF's, by up to 0.6 eV, and some metals' were off by as large a share or more. A small shift whose initial- and final-state parts nearly cancel can be off by a larger one. A member with unlike atoms of an element gives the sort that its note names. Unless the quantity names an element, that atom can be of another element from one member to the next, as the one that binds comes first. Outside metals each face has its own zero, its vacuum level, so a change of binding energy between faces includes that of their potentials, and spectra wouldn't show it as it stands. Members can differ in their site and coverage, and their own records have the known errors."], "members": [{"member": "bare Cu(111)", "note": "1s of O in Hf(OMe)4, bonded to C and Hf, and to Cu of the surface; its sort is unchecked against measurements", "r²SCAN": 531.07, "RPBE": 531.09, "PBEsol": 531.19}, {"member": "bare Ru(0001)", "note": "1s of O in Hf(OMe)4, bonded to C and Hf, and to Ru of the surface; its sort is unchecked against measurements", "r²SCAN": 531.11, "RPBE": 531.12, "PBEsol": 531.26}, {"member": "Ru(0001), with a quarter layer of O in hcp hollows (2×2)", "note": "1s of O in Hf(OMe)4, bonded to C and Hf, and to Ru of the surface; its sort is unchecked against measurements", "r²SCAN": 530.86, "RPBE": 530.9, "PBEsol": 531.04}, {"member": "bare Mo(110)", "note": "1s of O in Hf(OMe)4, bonded to C and Hf, and to Mo of the surface; its sort is unchecked against measurements", "r²SCAN": 531.57, "RPBE": 531.56, "PBEsol": 531.69}, {"member": "Mo(110), with half a layer of O in threefold hollows (2×1)", "note": "1s of O in Hf(OMe)4, bonded to C and Hf, and to 2 Mo of the surface; its sort is unchecked against measurements", "r²SCAN": 531.47, "RPBE": 531.45, "PBEsol": 531.6}, {"member": "bare W(110)", "note": "1s of O in Hf(OMe)4, bonded to C and Hf, and to W of the surface; its sort is unchecked against measurements", "r²SCAN": 531.67, "RPBE": 531.7, "PBEsol": 531.85}, {"member": "bare TiN(100)", "note": "1s of O in Hf(OMe)4, bonded to C and Hf, and to Ti of the surface; its own record has a doubt; its sort is unchecked against measurements. With a hole in every cell the work function is under 2 eV, so the species probably draws too many electrons.", "r²SCAN": 532.53, "RPBE": 532.37, "PBEsol": 532.49}, {"member": "TiN(111), with a full layer of O in the places of the next N, and H on one O in three", "note": "1s of O in Hf(OMe)4, bonded to C and Hf; its own record has a doubt; its sort is unchecked against measurements. With a hole in every cell the work function is under 2 eV, so the species probably draws too many electrons.", "r²SCAN": 532.74, "RPBE": 532.68, "PBEsol": 532.77}], "agreement": {"margin": 0.1, "all methods": {"on_each_member's_sign": {"agree": 8, "disagree": 0}, "on_each_pair's_order": {"agree": 25, "disagree": 0, "too_close_to_tell": 3}}, "RPBE against r²SCAN": {"on_each_member's_sign": {"agree": 8, "disagree": 0}, "on_each_pair's_order": {"agree": 25, "disagree": 0, "too_close_to_tell": 3}, "mean_difference": -0.0188, "mean_absolute_difference_as_percent_of_the_mean_size": 0.0, "mean_absolute_difference_in_changes_between_members_as_percent_of_their_mean_size": 8.9}, "PBEsol against r²SCAN": {"on_each_member's_sign": {"agree": 8, "disagree": 0}, "on_each_pair's_order": {"agree": 25, "disagree": 0, "too_close_to_tell": 3}, "mean_difference": 0.109, "mean_absolute_difference_as_percent_of_the_mean_size": 0.0, "mean_absolute_difference_in_changes_between_members_as_percent_of_their_mean_size": 10.7}}}, {"quantity": "shift from free Hf(OMe)4's O bonded to C and Hf, in eV", "methods_and_checks": ["Plane-wave PAW DFT in VASP 6.6.1, as the difference of total energies with and without a core hole, corrected on a surface for the hole's periodic images. Each functional takes the same structure, which r²SCAN+rVV10 in our DFT code relaxed, mostly from a learned potential's proposal. Each element's binding energies are tied to one measured line, so the functionals' agreement on their size shows little, and it's their changes between members that test them. The runs have a frozen core, and on our test molecules r²SCAN's 2p shifts of Al, Si, P and S were on average 6 to 7% larger than all-electron PySCF's, by up to 0.6 eV, and some metals' were off by as large a share or more. A small shift whose initial- and final-state parts nearly cancel can be off by a larger one. A member with unlike atoms of an element gives the sort that its note names. Unless the quantity names an element, that atom can be of another element from one member to the next, as the one that binds comes first. Outside metals each face has its own zero, its vacuum level, so a change of binding energy between faces includes that of their potentials, and spectra wouldn't show it as it stands. Members can differ in their site and coverage, and their own records have the known errors."], "members": [{"member": "bare Cu(111)", "note": "1s of O in Hf(OMe)4, bonded to C and Hf, and to Cu of the surface; counted from free Hf(OMe)4's O bonded to C and Hf; its sort is unchecked against measurements", "r²SCAN": -0.96, "RPBE": -1.08, "PBEsol": -0.89}, {"member": "bare Ru(0001)", "note": "1s of O in Hf(OMe)4, bonded to C and Hf, and to Ru of the surface; counted from free Hf(OMe)4's O bonded to C and Hf; its sort is unchecked against measurements", "r²SCAN": -0.73, "RPBE": -0.79, "PBEsol": -0.57}, {"member": "Ru(0001), with a quarter layer of O in hcp hollows (2×2)", "note": "1s of O in Hf(OMe)4, bonded to C and Hf, and to Ru of the surface; counted from free Hf(OMe)4's O bonded to C and Hf; its sort is unchecked against measurements", "r²SCAN": -0.82, "RPBE": -0.86, "PBEsol": -0.66}, {"member": "bare Mo(110)", "note": "1s of O in Hf(OMe)4, bonded to C and Hf, and to Mo of the surface; counted from free Hf(OMe)4's O bonded to C and Hf; its sort is unchecked against measurements", "r²SCAN": -0.68, "RPBE": -0.77, "PBEsol": -0.57}, {"member": "Mo(110), with half a layer of O in threefold hollows (2×1)", "note": "1s of O in Hf(OMe)4, bonded to C and Hf, and to 2 Mo of the surface; counted from free Hf(OMe)4's O bonded to C and Hf; its sort is unchecked against measurements", "r²SCAN": -0.33, "RPBE": -0.42, "PBEsol": -0.25}, {"member": "bare W(110)", "note": "1s of O in Hf(OMe)4, bonded to C and Hf, and to W of the surface; counted from free Hf(OMe)4's O bonded to C and Hf; its sort is unchecked against measurements", "r²SCAN": -0.3, "RPBE": -0.39, "PBEsol": -0.24}, {"member": "bare TiN(100)", "note": "1s of O in Hf(OMe)4, bonded to C and Hf, and to Ti of the surface; counted from free Hf(OMe)4's O bonded to C and Hf; its own record has a doubt; its sort is unchecked against measurements. With a hole in every cell the work function is under 2 eV, so the species probably draws too many electrons.", "r²SCAN": -1.66, "RPBE": -1.77, "PBEsol": -1.61}, {"member": "TiN(111), with a full layer of O in the places of the next N, and H on one O in three", "note": "1s of O in Hf(OMe)4, bonded to C and Hf; counted from free Hf(OMe)4's O bonded to C and Hf; its own record has a doubt; its sort is unchecked against measurements. With a hole in every cell the work function is under 2 eV, so the species probably draws too many electrons.", "r²SCAN": -0.67, "RPBE": -0.75, "PBEsol": -0.67}, {"member": "β-Si₃N₄(0001) with 6.0 NH₂ and 6.0 NH per nm²", "note": "1s of O in Hf(OMe)4, bonded to C and Hf; counted from free Hf(OMe)4's O bonded to C and Hf; its sort is unchecked against measurements", "r²SCAN": -1.65, "HSE06": -1.67, "PBEsol": -1.65}, {"member": "hydroxylated α-Al₂O₃(0001), with 15.3 bridging OH per nm²", "note": "1s of O in Hf(OMe)4, bonded to C and Hf; the mean of 1 at -2.39 and 3 at -1.81 in r²SCAN; counted from free Hf(OMe)4's O bonded to C and Hf; its sort is unchecked against measurements", "r²SCAN": -1.96, "HSE06": -2.01, "PBEsol": -1.92}, {"member": "hydroxylated monoclinic HfO₂(-111), with 2.3 terminal OH and 2.3 bridging OH per nm²", "note": "1s of O in Hf(OMe)4, bonded to C and Hf, and to Hf of the surface; counted from free Hf(OMe)4's O bonded to C and Hf; its sort is unchecked against measurements", "r²SCAN": -0.39, "HSE06": -0.38, "PBEsol": -0.41}, {"member": "amorphous SiO₂ with 4.1 OH per nm²", "note": "1s of O in Hf(OMe)4, bonded to C and Hf, and to Si of the surface; counted from free Hf(OMe)4's O bonded to C and Hf; its own record has a doubt; its sort is unchecked against measurements", "r²SCAN": 1.13, "HSE06": 1.17, "PBEsol": 1.09}, {"member": "α-cristobalite SiO₂(101) with 4.9 single silanols per nm²", "note": "1s of O in Hf(OMe)4, bonded to C and Hf; counted from free Hf(OMe)4's O bonded to C and Hf; its sort is unchecked against measurements", "r²SCAN": -0.26, "HSE06": -0.27, "PBEsol": -0.27}, {"member": "amorphous SiO₂ with 4.1 Si–CH₃ per nm²", "note": "1s of O in Hf(OMe)4, bonded to C and Hf, and to Si of the surface; counted from free Hf(OMe)4's O bonded to C and Hf; its sort is unchecked against measurements", "r²SCAN": 0.91, "HSE06": 0.93, "PBEsol": 0.82}, {"member": "α-cristobalite SiO₂(101) with 2.4 OSiMe₃ and 2.4 OH per nm²", "note": "1s of O in Hf(OMe)4 (which has no bond to the surface), bonded to C and Hf; counted from free Hf(OMe)4's O bonded to C and Hf; its sort is unchecked against measurements", "r²SCAN": -0.45, "HSE06": -0.45, "PBEsol": -0.49}], "agreement": {"margin": 0.1, "all methods": {"on_each_member's_sign": {"agree": 15, "disagree": 0}, "on_each_pair's_order": {"agree": 90, "disagree": 0, "too_close_to_tell": 15}}, "PBEsol against r²SCAN": {"on_each_member's_sign": {"agree": 15, "disagree": 0}, "on_each_pair's_order": {"agree": 90, "disagree": 0, "too_close_to_tell": 15}, "mean_difference": 0.0353, "mean_absolute_difference_as_percent_of_the_mean_size": 7.2, "mean_absolute_difference_in_changes_between_members_as_percent_of_their_mean_size": 9.2}, "RPBE against r²SCAN": {"on_each_member's_sign": {"agree": 8, "disagree": 0}, "on_each_pair's_order": {"agree": 22, "disagree": 0, "too_close_to_tell": 6}, "mean_difference": -0.085, "mean_absolute_difference_as_percent_of_the_mean_size": 11.1, "mean_absolute_difference_in_changes_between_members_as_percent_of_their_mean_size": 6.4}, "HSE06 against r²SCAN": {"on_each_member's_sign": {"agree": 7, "disagree": 0}, "on_each_pair's_order": {"agree": 20, "disagree": 0, "too_close_to_tell": 1}, "mean_difference": -0.00143, "mean_absolute_difference_as_percent_of_the_mean_size": 2.2, "mean_absolute_difference_in_changes_between_members_as_percent_of_their_mean_size": 2.5}}}, {"quantity": "C 1s binding energy from the Fermi level, in eV", "methods_and_checks": ["Plane-wave PAW DFT in VASP 6.6.1, as the difference of total energies with and without a core hole, corrected on a surface for the hole's periodic images. Each functional takes the same structure, which r²SCAN+rVV10 in our DFT code relaxed, mostly from a learned potential's proposal. Each element's binding energies are tied to one measured line, so the functionals' agreement on their size shows little, and it's their changes between members that test them. The runs have a frozen core, and on our test molecules r²SCAN's 2p shifts of Al, Si, P and S were on average 6 to 7% larger than all-electron PySCF's, by up to 0.6 eV, and some metals' were off by as large a share or more. A small shift whose initial- and final-state parts nearly cancel can be off by a larger one. A member with unlike atoms of an element gives the sort that its note names. Unless the quantity names an element, that atom can be of another element from one member to the next, as the one that binds comes first. Outside metals each face has its own zero, its vacuum level, so a change of binding energy between faces includes that of their potentials, and spectra wouldn't show it as it stands. Members can differ in their site and coverage, and their own records have the known errors."], "members": [{"member": "bare Cu(111)", "note": "1s of C in Hf(OMe)4, bonded to 3 H and O; its sort is unchecked against measurements", "r²SCAN": 286.28, "RPBE": 286.29, "PBEsol": 286.16}, {"member": "bare Ru(0001)", "note": "1s of C in Hf(OMe)4, bonded to 3 H and O; its own record has a doubt; its sort is unchecked against measurements. With a hole in every cell the work function is under 2 eV, so the species probably draws too many electrons.", "r²SCAN": 286.65, "RPBE": 286.68, "PBEsol": 286.55}, {"member": "Ru(0001), with a quarter layer of O in hcp hollows (2×2)", "note": "1s of C in Hf(OMe)4, bonded to 3 H and O; its sort is unchecked against measurements", "r²SCAN": 285.84, "RPBE": 285.86, "PBEsol": 285.75}, {"member": "bare Mo(110)", "note": "1s of C in Hf(OMe)4, bonded to 3 H and O; its sort is unchecked against measurements", "r²SCAN": 286.11, "RPBE": 286.05, "PBEsol": 285.97}, {"member": "Mo(110), with half a layer of O in threefold hollows (2×1)", "note": "1s of C in Hf(OMe)4, bonded to 3 H and O; the mean of 2 at 286.43 and 2 at 285.82 in r²SCAN; its own record has a doubt; its sort is unchecked against measurements. With a hole in every cell the work function is under 2 eV, so the species probably draws too many electrons.", "r²SCAN": 286.12, "RPBE": 286.16, "PBEsol": 286.06}, {"member": "bare W(110)", "note": "1s of C in Hf(OMe)4, bonded to 3 H and O; its sort is unchecked against measurements", "r²SCAN": 286.08, "RPBE": 286.05, "PBEsol": 285.99}, {"member": "bare TiN(100)", "note": "1s of C in Hf(OMe)4, bonded to 3 H and O; its sort is unchecked against measurements", "r²SCAN": 287.34, "RPBE": 287.15, "PBEsol": 287.11}, {"member": "TiN(111), with a full layer of O in the places of the next N, and H on one O in three", "note": "1s of C in Hf(OMe)4, bonded to 3 H and O; its own record has a doubt; its sort is unchecked against measurements. With a hole in every cell the work function is under 2 eV, so the species probably draws too many electrons.", "r²SCAN": 287.65, "RPBE": 287.45, "PBEsol": 287.45}], "agreement": {"margin": 0.1, "all methods": {"on_each_member's_sign": {"agree": 8, "disagree": 0}, "on_each_pair's_order": {"agree": 24, "disagree": 0, "too_close_to_tell": 4}}, "RPBE against r²SCAN": {"on_each_member's_sign": {"agree": 8, "disagree": 0}, "on_each_pair's_order": {"agree": 25, "disagree": 0, "too_close_to_tell": 3}, "mean_difference": -0.0475, "mean_absolute_difference_as_percent_of_the_mean_size": 0.0, "mean_absolute_difference_in_changes_between_members_as_percent_of_their_mean_size": 14.7}, "PBEsol against r²SCAN": {"on_each_member's_sign": {"agree": 8, "disagree": 0}, "on_each_pair's_order": {"agree": 24, "disagree": 0, "too_close_to_tell": 4}, "mean_difference": -0.129, "mean_absolute_difference_as_percent_of_the_mean_size": 0.0, "mean_absolute_difference_in_changes_between_members_as_percent_of_their_mean_size": 9.2}}}, {"quantity": "shift from free Hf(OMe)4's C bonded to 3 H and O, in eV", "methods_and_checks": ["Plane-wave PAW DFT in VASP 6.6.1, as the difference of total energies with and without a core hole, corrected on a surface for the hole's periodic images. Each functional takes the same structure, which r²SCAN+rVV10 in our DFT code relaxed, mostly from a learned potential's proposal. Each element's binding energies are tied to one measured line, so the functionals' agreement on their size shows little, and it's their changes between members that test them. The runs have a frozen core, and on our test molecules r²SCAN's 2p shifts of Al, Si, P and S were on average 6 to 7% larger than all-electron PySCF's, by up to 0.6 eV, and some metals' were off by as large a share or more. A small shift whose initial- and final-state parts nearly cancel can be off by a larger one. A member with unlike atoms of an element gives the sort that its note names. Unless the quantity names an element, that atom can be of another element from one member to the next, as the one that binds comes first. Outside metals each face has its own zero, its vacuum level, so a change of binding energy between faces includes that of their potentials, and spectra wouldn't show it as it stands. Members can differ in their site and coverage, and their own records have the known errors."], "members": [{"member": "bare Cu(111)", "note": "1s of C in Hf(OMe)4, bonded to 3 H and O; counted from free Hf(OMe)4's C bonded to 3 H and O; its sort is unchecked against measurements", "r²SCAN": -0.85, "RPBE": -0.97, "PBEsol": -0.86}, {"member": "bare Ru(0001)", "note": "1s of C in Hf(OMe)4, bonded to 3 H and O; counted from free Hf(OMe)4's C bonded to 3 H and O; its own record has a doubt; its sort is unchecked against measurements. With a hole in every cell the work function is under 2 eV, so the species probably draws too many electrons.", "r²SCAN": -0.28, "RPBE": -0.33, "PBEsol": -0.21}, {"member": "Ru(0001), with a quarter layer of O in hcp hollows (2×2)", "note": "1s of C in Hf(OMe)4, bonded to 3 H and O; counted from free Hf(OMe)4's C bonded to 3 H and O; its sort is unchecked against measurements", "r²SCAN": -0.93, "RPBE": -0.99, "PBEsol": -0.89}, {"member": "bare Mo(110)", "note": "1s of C in Hf(OMe)4, bonded to 3 H and O; counted from free Hf(OMe)4's C bonded to 3 H and O; its sort is unchecked against measurements", "r²SCAN": -1.23, "RPBE": -1.38, "PBEsol": -1.22}, {"member": "Mo(110), with half a layer of O in threefold hollows (2×1)", "note": "1s of C in Hf(OMe)4, bonded to 3 H and O; the mean of 2 at -0.46 and 2 at -1.06 in r²SCAN; counted from free Hf(OMe)4's C bonded to 3 H and O; its own record has a doubt; its sort is unchecked against measurements. With a hole in every cell the work function is under 2 eV, so the species probably draws too many electrons.", "r²SCAN": -0.76, "RPBE": -0.81, "PBEsol": -0.72}, {"member": "bare W(110)", "note": "1s of C in Hf(OMe)4, bonded to 3 H and O; counted from free Hf(OMe)4's C bonded to 3 H and O; its sort is unchecked against measurements", "r²SCAN": -0.98, "RPBE": -1.14, "PBEsol": -1.02}, {"member": "bare TiN(100)", "note": "1s of C in Hf(OMe)4, bonded to 3 H and O; counted from free Hf(OMe)4's C bonded to 3 H and O; its sort is unchecked against measurements", "r²SCAN": -1.93, "RPBE": -2.09, "PBEsol": -1.92}, {"member": "TiN(111), with a full layer of O in the places of the next N, and H on one O in three", "note": "1s of C in Hf(OMe)4, bonded to 3 H and O; counted from free Hf(OMe)4's C bonded to 3 H and O; its own record has a doubt; its sort is unchecked against measurements. With a hole in every cell the work function is under 2 eV, so the species probably draws too many electrons.", "r²SCAN": -0.85, "RPBE": -1.08, "PBEsol": -0.93}, {"member": "β-Si₃N₄(0001) with 6.0 NH₂ and 6.0 NH per nm²", "note": "1s of C in Hf(OMe)4, bonded to 3 H and O; counted from free Hf(OMe)4's C bonded to 3 H and O; its sort is unchecked against measurements", "r²SCAN": -1.55, "HSE06": -1.58, "PBEsol": -1.58}, {"member": "hydroxylated α-Al₂O₃(0001), with 15.3 bridging OH per nm²", "note": "1s of C in Hf(OMe)4, bonded to 3 H and O; counted from free Hf(OMe)4's C bonded to 3 H and O; its sort is unchecked against measurements", "r²SCAN": -2.05, "HSE06": -2.09, "PBEsol": -2.04}, {"member": "hydroxylated monoclinic HfO₂(-111), with 2.3 terminal OH and 2.3 bridging OH per nm²", "note": "1s of C in Hf(OMe)4, bonded to 3 H and O; counted from free Hf(OMe)4's C bonded to 3 H and O; its sort is unchecked against measurements", "r²SCAN": -0.82, "HSE06": -0.82, "PBEsol": -0.86}, {"member": "amorphous SiO₂ with 4.1 OH per nm²", "note": "1s of C in Hf(OMe)4, bonded to 3 H and O; counted from free Hf(OMe)4's C bonded to 3 H and O; its own record has a doubt; its sort is unchecked against measurements", "r²SCAN": -0.31, "HSE06": -0.31, "PBEsol": -0.34}, {"member": "α-cristobalite SiO₂(101) with 4.9 single silanols per nm²", "note": "1s of C in Hf(OMe)4, bonded to 3 H and O; counted from free Hf(OMe)4's C bonded to 3 H and O; its sort is unchecked against measurements", "r²SCAN": -0.58, "HSE06": -0.59, "PBEsol": -0.62}, {"member": "amorphous SiO₂ with 4.1 Si–CH₃ per nm²", "note": "1s of C in Hf(OMe)4, bonded to 3 H and O; the mean of 2 at -1.22 and 2 at -0.37 in r²SCAN; counted from free Hf(OMe)4's C bonded to 3 H and O; its sort is unchecked against measurements", "r²SCAN": -0.8, "HSE06": -0.8, "PBEsol": -0.89}, {"member": "α-cristobalite SiO₂(101) with 2.4 OSiMe₃ and 2.4 OH per nm²", "note": "1s of C in Hf(OMe)4 (which has no bond to the surface), bonded to 3 H and O; the mean of 1 at -1.38 and 3 at -0.45 in r²SCAN; counted from free Hf(OMe)4's C bonded to 3 H and O; its sort is unchecked against measurements", "r²SCAN": -0.68, "HSE06": -0.68, "PBEsol": -0.72}], "agreement": {"margin": 0.1, "all methods": {"on_each_member's_sign": {"agree": 15, "disagree": 0}, "on_each_pair's_order": {"agree": 85, "disagree": 0, "too_close_to_tell": 20}}, "PBEsol against r²SCAN": {"on_each_member's_sign": {"agree": 15, "disagree": 0}, "on_each_pair's_order": {"agree": 85, "disagree": 0, "too_close_to_tell": 20}, "mean_difference": -0.0147, "mean_absolute_difference_as_percent_of_the_mean_size": 4.0, "mean_absolute_difference_in_changes_between_members_as_percent_of_their_mean_size": 9.0}, "RPBE against r²SCAN": {"on_each_member's_sign": {"agree": 8, "disagree": 0}, "on_each_pair's_order": {"agree": 21, "disagree": 0, "too_close_to_tell": 7}, "mean_difference": -0.122, "mean_absolute_difference_as_percent_of_the_mean_size": 12.5, "mean_absolute_difference_in_changes_between_members_as_percent_of_their_mean_size": 14.9}, "HSE06 against r²SCAN": {"on_each_member's_sign": {"agree": 7, "disagree": 0}, "on_each_pair's_order": {"agree": 19, "disagree": 0, "too_close_to_tell": 2}, "mean_difference": -0.0114, "mean_absolute_difference_as_percent_of_the_mean_size": 1.2, "mean_absolute_difference_in_changes_between_members_as_percent_of_their_mean_size": 2.6}}}, {"quantity": "shift from the substrate's own line, of a surface atom that the species has changed, in eV", "methods_and_checks": ["Plane-wave PAW DFT in VASP 6.6.1, as the difference of total energies with and without a core hole, corrected on a surface for the hole's periodic images. Each functional takes the same structure, which r²SCAN+rVV10 in our DFT code relaxed, mostly from a learned potential's proposal. Each element's binding energies are tied to one measured line, so the functionals' agreement on their size shows little, and it's their changes between members that test them. The runs have a frozen core, and on our test molecules r²SCAN's 2p shifts of Al, Si, P and S were on average 6 to 7% larger than all-electron PySCF's, by up to 0.6 eV, and some metals' were off by as large a share or more. A small shift whose initial- and final-state parts nearly cancel can be off by a larger one. A member with unlike atoms of an element gives the sort that its note names. Unless the quantity names an element, that atom can be of another element from one member to the next, as the one that binds comes first. Outside metals each face has its own zero, its vacuum level, so a change of binding energy between faces includes that of their potentials, and spectra wouldn't show it as it stands. Members can differ in their site and coverage, and their own records have the known errors."], "members": [{"member": "bare Cu(111)", "note": "2p3/2 of surface Cu bonded to 9 Cu, and to O of the species; its sort is unchecked against measurements", "r²SCAN": -0.4, "RPBE": -0.4, "PBEsol": -0.39}, {"member": "bare Ru(0001)", "note": "3d5/2 of surface Ru bonded to 9 Ru, and to O of the species; its sort is unchecked against measurements", "r²SCAN": -0.1, "RPBE": -0.1, "PBEsol": -0.07}, {"member": "Ru(0001), with a quarter layer of O in hcp hollows (2×2)", "note": "3d5/2 of surface Ru bonded to 9 Ru, and to O of the species; its sort is unchecked against measurements", "r²SCAN": -0.23, "RPBE": -0.21, "PBEsol": -0.18}, {"member": "bare Mo(110)", "note": "3d5/2 of surface Mo bonded to 10 Mo, and to O of the species; its sort is unchecked against measurements", "r²SCAN": 0.09, "RPBE": 0.05, "PBEsol": 0.06}, {"member": "Mo(110), with half a layer of O in threefold hollows (2×1)", "note": "3d5/2 of surface Mo bonded to O and 10 Mo, and to O of the species; its sort is unchecked against measurements", "r²SCAN": 0.27, "RPBE": 0.22, "PBEsol": 0.22}, {"member": "bare W(110)", "note": "4f7/2 of surface W bonded to 10 W, and to O of the species; its sort is unchecked against measurements", "r²SCAN": 0.14, "RPBE": 0.12, "PBEsol": 0.13}, {"member": "bare TiN(100)", "note": "2p3/2 of surface Ti bonded to 5 N, and to O of the species; its sort is unchecked against measurements", "r²SCAN": 0.08, "RPBE": 0.06, "PBEsol": 0.06}, {"member": "β-Si₃N₄(0001) with 6.0 NH₂ and 6.0 NH per nm²", "note": "1s of surface N bonded to 2 H and Si, and to Hf of the species; its sort is unchecked against measurements", "r²SCAN": 2.04, "HSE06": 2.08, "PBEsol": 1.88}, {"member": "hydroxylated α-Al₂O₃(0001), with 15.3 bridging OH per nm²", "note": "1s of surface O bonded to H and 2 Al, and to Hf of the species; its sort is unchecked against measurements", "r²SCAN": 1.54, "HSE06": 1.57, "PBEsol": 1.41}, {"member": "hydroxylated monoclinic HfO₂(-111), with 2.3 terminal OH and 2.3 bridging OH per nm²", "note": "4f7/2 of surface Hf bonded to 6 O, and to O of the species; its sort is unchecked against measurements", "r²SCAN": 0.05, "HSE06": 0.07, "PBEsol": 0.02}, {"member": "amorphous SiO₂ with 4.1 OH per nm²", "note": "2p3/2 of surface Si bonded to 4 O, and to O of the species; its own record has a doubt; its sort is unchecked against measurements", "r²SCAN": 0.2, "HSE06": 0.21, "PBEsol": 0.18}, {"member": "α-cristobalite SiO₂(101) with 4.9 single silanols per nm²", "note": "1s of surface O bonded to H and Si, and to Hf of the species; its sort is unchecked against measurements", "r²SCAN": 1.23, "HSE06": 1.25, "PBEsol": 1.13}, {"member": "amorphous SiO₂ with 4.1 Si–CH₃ per nm²", "note": "2p3/2 of surface Si bonded to 4 O, and to O of the species; its sort is unchecked against measurements", "r²SCAN": 0.29, "HSE06": 0.33, "PBEsol": 0.25}], "agreement": {"margin": 0.1, "all methods": {"on_each_member's_sign": {"agree": 9, "disagree": 0, "too_close_to_tell": 4}, "on_each_pair's_order": {"agree": 66, "disagree": 0, "too_close_to_tell": 12}}, "PBEsol against r²SCAN": {"on_each_member's_sign": {"agree": 9, "disagree": 0, "too_close_to_tell": 4}, "on_each_pair's_order": {"agree": 66, "disagree": 0, "too_close_to_tell": 12}, "mean_difference": -0.0385, "mean_absolute_difference_as_percent_of_the_mean_size": 10.2, "mean_absolute_difference_in_changes_between_members_as_percent_of_their_mean_size": 8.9}, "RPBE against r²SCAN": {"on_each_member's_sign": {"agree": 4, "disagree": 0, "too_close_to_tell": 3}, "on_each_pair's_order": {"agree": 17, "disagree": 0, "too_close_to_tell": 4}, "mean_difference": -0.0157, "mean_absolute_difference_as_percent_of_the_mean_size": 11.5, "mean_absolute_difference_in_changes_between_members_as_percent_of_their_mean_size": 10.5}, "HSE06 against r²SCAN": {"on_each_member's_sign": {"agree": 5, "disagree": 0, "too_close_to_tell": 1}, "on_each_pair's_order": {"agree": 14, "disagree": 0, "too_close_to_tell": 1}, "mean_difference": 0.0267, "mean_absolute_difference_as_percent_of_the_mean_size": 3.0, "mean_absolute_difference_in_changes_between_members_as_percent_of_their_mean_size": 1.5}}}, {"quantity": "Hf 4f7/2 binding energy from the clean face's vacuum level, in eV", "methods_and_checks": ["Plane-wave PAW DFT in VASP 6.6.1, as the difference of total energies with and without a core hole, corrected on a surface for the hole's periodic images. Each functional takes the same structure, which r²SCAN+rVV10 in our DFT code relaxed, mostly from a learned potential's proposal. Each element's binding energies are tied to one measured line, so the functionals' agreement on their size shows little, and it's their changes between members that test them. The runs have a frozen core, and on our test molecules r²SCAN's 2p shifts of Al, Si, P and S were on average 6 to 7% larger than all-electron PySCF's, by up to 0.6 eV, and some metals' were off by as large a share or more. A small shift whose initial- and final-state parts nearly cancel can be off by a larger one. A member with unlike atoms of an element gives the sort that its note names. Unless the quantity names an element, that atom can be of another element from one member to the next, as the one that binds comes first. Outside metals each face has its own zero, its vacuum level, so a change of binding energy between faces includes that of their potentials, and spectra wouldn't show it as it stands. Members can differ in their site and coverage, and their own records have the known errors."], "members": [{"member": "β-Si₃N₄(0001) with 6.0 NH₂ and 6.0 NH per nm²", "note": "4f7/2 of Hf in Hf(OMe)4, bonded to 4 O, and to N of the surface; its sort is unchecked against measurements", "r²SCAN": 20.19, "HSE06": 20.18, "PBEsol": 19.85}, {"member": "hydroxylated α-Al₂O₃(0001), with 15.3 bridging OH per nm²", "note": "4f7/2 of Hf in Hf(OMe)4, bonded to 4 O, and to 3 O of the surface; its sort is unchecked against measurements", "r²SCAN": 20.14, "HSE06": 20.14, "PBEsol": 19.79}, {"member": "hydroxylated monoclinic HfO₂(-111), with 2.3 terminal OH and 2.3 bridging OH per nm²", "note": "4f7/2 of Hf in Hf(OMe)4, bonded to 4 O, and to 2 O of the surface; its sort is unchecked against measurements", "r²SCAN": 21.43, "HSE06": 21.44, "PBEsol": 21.06}, {"member": "amorphous SiO₂ with 4.1 OH per nm²", "note": "4f7/2 of Hf in Hf(OMe)4, bonded to 4 O, and to O of the surface; its own record has a doubt; its sort is unchecked against measurements", "r²SCAN": 21.99, "HSE06": 22.02, "PBEsol": 21.61}, {"member": "α-cristobalite SiO₂(101) with 4.9 single silanols per nm²", "note": "4f7/2 of Hf in Hf(OMe)4, bonded to 4 O, and to 2 O of the surface; its sort is unchecked against measurements", "r²SCAN": 21.7, "HSE06": 21.73, "PBEsol": 21.34}, {"member": "amorphous SiO₂ with 4.1 Si–CH₃ per nm²", "note": "4f7/2 of Hf in Hf(OMe)4, bonded to 4 O, and to O of the surface; its sort is unchecked against measurements", "r²SCAN": 21.47, "HSE06": 21.5, "PBEsol": 21.07}, {"member": "α-cristobalite SiO₂(101) with 2.4 OSiMe₃ and 2.4 OH per nm²", "note": "4f7/2 of Hf in Hf(OMe)4 (which has no bond to the surface), bonded to 4 O; its sort is unchecked against measurements", "r²SCAN": 21.16, "HSE06": 21.19, "PBEsol": 20.8}], "agreement": {"margin": 0.1, "all methods": {"on_each_member's_sign": {"agree": 7, "disagree": 0}, "on_each_pair's_order": {"agree": 19, "disagree": 0, "too_close_to_tell": 2}}, "HSE06 against r²SCAN": {"on_each_member's_sign": {"agree": 7, "disagree": 0}, "on_each_pair's_order": {"agree": 19, "disagree": 0, "too_close_to_tell": 2}, "mean_difference": 0.0171, "mean_absolute_difference_as_percent_of_the_mean_size": 0.1, "mean_absolute_difference_in_changes_between_members_as_percent_of_their_mean_size": 2.3}, "PBEsol against r²SCAN": {"on_each_member's_sign": {"agree": 7, "disagree": 0}, "on_each_pair's_order": {"agree": 19, "disagree": 0, "too_close_to_tell": 2}, "mean_difference": -0.366, "mean_absolute_difference_as_percent_of_the_mean_size": 1.7, "mean_absolute_difference_in_changes_between_members_as_percent_of_their_mean_size": 2.8}}}, {"quantity": "O 1s binding energy from the clean face's vacuum level, in eV", "methods_and_checks": ["Plane-wave PAW DFT in VASP 6.6.1, as the difference of total energies with and without a core hole, corrected on a surface for the hole's periodic images. Each functional takes the same structure, which r²SCAN+rVV10 in our DFT code relaxed, mostly from a learned potential's proposal. Each element's binding energies are tied to one measured line, so the functionals' agreement on their size shows little, and it's their changes between members that test them. The runs have a frozen core, and on our test molecules r²SCAN's 2p shifts of Al, Si, P and S were on average 6 to 7% larger than all-electron PySCF's, by up to 0.6 eV, and some metals' were off by as large a share or more. A small shift whose initial- and final-state parts nearly cancel can be off by a larger one. A member with unlike atoms of an element gives the sort that its note names. Unless the quantity names an element, that atom can be of another element from one member to the next, as the one that binds comes first. Outside metals each face has its own zero, its vacuum level, so a change of binding energy between faces includes that of their potentials, and spectra wouldn't show it as it stands. Members can differ in their site and coverage, and their own records have the known errors."], "members": [{"member": "β-Si₃N₄(0001) with 6.0 NH₂ and 6.0 NH per nm²", "note": "1s of O in Hf(OMe)4, bonded to C and Hf; its sort is unchecked against measurements", "r²SCAN": 535.24, "HSE06": 535.2, "PBEsol": 535.36}, {"member": "hydroxylated α-Al₂O₃(0001), with 15.3 bridging OH per nm²", "note": "1s of O in Hf(OMe)4, bonded to C and Hf; the mean of 1 at 534.49 and 3 at 535.08 in r²SCAN; its sort is unchecked against measurements", "r²SCAN": 534.93, "HSE06": 534.87, "PBEsol": 535.09}, {"member": "hydroxylated monoclinic HfO₂(-111), with 2.3 terminal OH and 2.3 bridging OH per nm²", "note": "1s of O in Hf(OMe)4, bonded to C and Hf, and to Hf of the surface; its sort is unchecked against measurements", "r²SCAN": 536.5, "HSE06": 536.5, "PBEsol": 536.6}, {"member": "amorphous SiO₂ with 4.1 OH per nm²", "note": "1s of O in Hf(OMe)4, bonded to C and Hf, and to Si of the surface; its own record has a doubt; its sort is unchecked against measurements", "r²SCAN": 538.02, "HSE06": 538.04, "PBEsol": 538.09}, {"member": "α-cristobalite SiO₂(101) with 4.9 single silanols per nm²", "note": "1s of O in Hf(OMe)4, bonded to C and Hf; its sort is unchecked against measurements", "r²SCAN": 536.63, "HSE06": 536.6, "PBEsol": 536.74}, {"member": "amorphous SiO₂ with 4.1 Si–CH₃ per nm²", "note": "1s of O in Hf(OMe)4, bonded to C and Hf, and to Si of the surface; its sort is unchecked against measurements", "r²SCAN": 537.8, "HSE06": 537.8, "PBEsol": 537.83}, {"member": "α-cristobalite SiO₂(101) with 2.4 OSiMe₃ and 2.4 OH per nm²", "note": "1s of O in Hf(OMe)4 (which has no bond to the surface), bonded to C and Hf; its sort is unchecked against measurements", "r²SCAN": 536.44, "HSE06": 536.43, "PBEsol": 536.52}], "agreement": {"margin": 0.1, "all methods": {"on_each_member's_sign": {"agree": 7, "disagree": 0}, "on_each_pair's_order": {"agree": 19, "disagree": 0, "too_close_to_tell": 2}}, "HSE06 against r²SCAN": {"on_each_member's_sign": {"agree": 7, "disagree": 0}, "on_each_pair's_order": {"agree": 19, "disagree": 0, "too_close_to_tell": 2}, "mean_difference": -0.0171, "mean_absolute_difference_as_percent_of_the_mean_size": 0.0, "mean_absolute_difference_in_changes_between_members_as_percent_of_their_mean_size": 2.4}, "PBEsol against r²SCAN": {"on_each_member's_sign": {"agree": 7, "disagree": 0}, "on_each_pair's_order": {"agree": 20, "disagree": 0, "too_close_to_tell": 1}, "mean_difference": 0.0957, "mean_absolute_difference_as_percent_of_the_mean_size": 0.0, "mean_absolute_difference_in_changes_between_members_as_percent_of_their_mean_size": 3.6}}}, {"quantity": "C 1s binding energy from the clean face's vacuum level, in eV", "methods_and_checks": ["Plane-wave PAW DFT in VASP 6.6.1, as the difference of total energies with and without a core hole, corrected on a surface for the hole's periodic images. Each functional takes the same structure, which r²SCAN+rVV10 in our DFT code relaxed, mostly from a learned potential's proposal. Each element's binding energies are tied to one measured line, so the functionals' agreement on their size shows little, and it's their changes between members that test them. The runs have a frozen core, and on our test molecules r²SCAN's 2p shifts of Al, Si, P and S were on average 6 to 7% larger than all-electron PySCF's, by up to 0.6 eV, and some metals' were off by as large a share or more. A small shift whose initial- and final-state parts nearly cancel can be off by a larger one. A member with unlike atoms of an element gives the sort that its note names. Unless the quantity names an element, that atom can be of another element from one member to the next, as the one that binds comes first. Outside metals each face has its own zero, its vacuum level, so a change of binding energy between faces includes that of their potentials, and spectra wouldn't show it as it stands. Members can differ in their site and coverage, and their own records have the known errors."], "members": [{"member": "β-Si₃N₄(0001) with 6.0 NH₂ and 6.0 NH per nm²", "note": "1s of C in Hf(OMe)4, bonded to 3 H and O; its sort is unchecked against measurements", "r²SCAN": 290.42, "HSE06": 290.43, "PBEsol": 290.35}, {"member": "hydroxylated α-Al₂O₃(0001), with 15.3 bridging OH per nm²", "note": "1s of C in Hf(OMe)4, bonded to 3 H and O; its sort is unchecked against measurements", "r²SCAN": 289.92, "HSE06": 289.91, "PBEsol": 289.89}, {"member": "hydroxylated monoclinic HfO₂(-111), with 2.3 terminal OH and 2.3 bridging OH per nm²", "note": "1s of C in Hf(OMe)4, bonded to 3 H and O; its sort is unchecked against measurements", "r²SCAN": 291.16, "HSE06": 291.19, "PBEsol": 291.07}, {"member": "amorphous SiO₂ with 4.1 OH per nm²", "note": "1s of C in Hf(OMe)4, bonded to 3 H and O; its own record has a doubt; its sort is unchecked against measurements", "r²SCAN": 291.67, "HSE06": 291.7, "PBEsol": 291.6}, {"member": "α-cristobalite SiO₂(101) with 4.9 single silanols per nm²", "note": "1s of C in Hf(OMe)4, bonded to 3 H and O; its sort is unchecked against measurements", "r²SCAN": 291.4, "HSE06": 291.41, "PBEsol": 291.32}, {"member": "amorphous SiO₂ with 4.1 Si–CH₃ per nm²", "note": "1s of C in Hf(OMe)4, bonded to 3 H and O; the mean of 2 at 290.76 and 2 at 291.60 in r²SCAN; its sort is unchecked against measurements", "r²SCAN": 291.18, "HSE06": 291.2, "PBEsol": 291.04}, {"member": "α-cristobalite SiO₂(101) with 2.4 OSiMe₃ and 2.4 OH per nm²", "note": "1s of C in Hf(OMe)4 (which has no bond to the surface), bonded to 3 H and O; the mean of 1 at 290.60 and 3 at 291.53 in r²SCAN; its sort is unchecked against measurements", "r²SCAN": 291.3, "HSE06": 291.33, "PBEsol": 291.21}], "agreement": {"margin": 0.1, "all methods": {"on_each_member's_sign": {"agree": 7, "disagree": 0}, "on_each_pair's_order": {"agree": 19, "disagree": 0, "too_close_to_tell": 2}}, "HSE06 against r²SCAN": {"on_each_member's_sign": {"agree": 7, "disagree": 0}, "on_each_pair's_order": {"agree": 19, "disagree": 0, "too_close_to_tell": 2}, "mean_difference": 0.0171, "mean_absolute_difference_as_percent_of_the_mean_size": 0.0, "mean_absolute_difference_in_changes_between_members_as_percent_of_their_mean_size": 2.4}, "PBEsol against r²SCAN": {"on_each_member's_sign": {"agree": 7, "disagree": 0}, "on_each_pair's_order": {"agree": 19, "disagree": 0, "too_close_to_tell": 2}, "mean_difference": -0.0814, "mean_absolute_difference_as_percent_of_the_mean_size": 0.0, "mean_absolute_difference_in_changes_between_members_as_percent_of_their_mean_size": 5.3}}}]}